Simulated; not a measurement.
{"formula": "Pd8Al2Sb", "space_group": "C2/m", "property": "Bader charges", "method": {"name": "r²SCAN, with Bader's analysis of the density", "program": "our DFT code", "known_error": "In our tests on over 100 crystals, our DFT code's and VASP's mean charges of an element differed by 0.01 e in the median, and by about 0.3 e at most, in perchlorates, where our DFT code's match a calculation with all the electrons."}, "notes": ["Sites are numbered by element in the order of the structure's list, and are given only where an element's atoms differ by 0.05 e or more.", "A Bader charge is not an oxidation state: in a salt it's usually smaller, and in an alloy it also counts how the atoms share the space.", "Our own script averages the atoms' charges, and gives any maximum of the density on a bond between two like atoms of a non-metal or metalloid to those atoms.", "Electrons between the atoms, as in an electride, count as an atom's unless the density has a maximum there.", "The values leave out spin–orbit coupling."], "values": {"mean_charges_e": {"Pd": -0.56, "Al": 1.95, "Sb": 0.59}, "charges_of_unlike_sites_e": {"Pd1": -0.52, "Pd2": -0.62, "Pd3": -0.71, "Pd4": -0.39}, "mean_basin_volumes_Å3": {"Pd": 17.4, "Al": 5.9, "Sb": 17.5}}, "structure": {"cell": {"a": 14.101, "b": 4.077, "c": 6.2, "beta": 108.82}, "sites": [["Pd", "4i", 0.1006, 0, 0.4699], ["Pd", "4i", 0.1753, 0, 0.9394], ["Pd", "4i", 0.323, 0, 0.7406], ["Pd", "4i", 0.4658, 0, 0.2545], ["Al", "4i", 0.299, 0, 0.3272], ["Sb", "2a", 0, 0, 0]], "relaxed_in": "r²SCAN", "starting_structure": "a calculated one from the Alexandria database"}, "ground_state": {"method": "r²SCAN", "program": "our DFT code", "energy_above_hull_meV_per_atom": 27, "magnetic_order": "none"}, "run_times": {"this_property": ["Our DFT code, r²SCAN single point with Bader charges (11 atoms, 560 k-points): 19 s on 16 vCPUs (AMD EPYC)."]}}